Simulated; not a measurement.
{"formula": "La3YSc4O12", "space_group": "Pm", "property": "Seebeck coefficient against doping and temperature", "of": {"carriers": "holes"}, "method": {"name": "Boltzmann equation at a constant relaxation time, on r²SCAN's bands with spin–orbit coupling", "program": "The DFT code and BoltzTraP2 26.3.1", "known_error": "In our only tests with gaps over 1 eV in r²SCAN, on three oxides and TiCoSb, whose gaps reach 2.2 eV, it fell short of all 14 measured coefficients, typically by a third. Our checks add no k-points between the lines that a note describes, so a value can occasionally be off by several times what they show, above all where many bands cross near an edge, as in a supercell."}, "notes": ["Each mass is that of one parabolic band with as many holes and the same conductivity or Seebeck coefficient.", "The values without an axis are for grains of all orientations side by side. In so low a symmetry the axes are the conductivity's principal ones, which are found anew at each doping and temperature.", "While one sign of carrier conducts, the coefficient depends on how the relaxation time changes with energy, and not on its length. The second set of values has scattering in proportion to the density of states, which in doped crystals missed measurements by more, nearly always falling short, and sometimes had the wrong sign.", "Doping only moves the Fermi level in the static crystal's bands, which is crude at 10²¹ per cm³. Phonon drag and polarons are left out, and whether the crystal can be so doped or so heated isn't calculated.", "The remaining notes are on the crystal's structure and ground state.", "The gap in r²SCAN is typically 20 to 30% too narrow, by our tests."], "caution": "Some of these results are doubtful; see the notes after them.", "structure": {"cell": {"a": 5.615, "b": 8.053, "c": 5.783, "beta": 90.09}, "sites": [["La", "1a", 0, 0, 0], ["La", "1a", 0.4758, 0, 0.4926], ["La", "1b", 0.4996, 0.5, 0.5888], ["Y", "1b", 0.9705, 0.5, 0.101], ["Sc", "2c", 0.4875, 0.2546, 0.0416], ["Sc", "2c", 0.9912, 0.2534, 0.5444], ["O", "1a", 0.5857, 0, 0.07], ["O", "1a", 0.8922, 0, 0.5778], ["O", "1b", 0.0897, 0.5, 0.4876], ["O", "1b", 0.3607, 0.5, 0.008], ["O", "2c", 0.1942, 0.1965, 0.2468], ["O", "2c", 0.2945, 0.2012, 0.7395], ["O", "2c", 0.6984, 0.308, 0.3333], ["O", "2c", 0.7962, 0.3144, 0.8484]], "relaxed_in": "r²SCAN", "starting_structure": "a calculated one from the Materials Project"}, "values": {"net_doping_per_cm3": [1e+18, 1e+19, 1e+20, 1e+21], "seebeck_coefficient_microvolt_per_K": {"300 K": [715, 517, 323, 152], "600 K": [809, 611, 413, 220], "900 K": [853, 654, 456, 260]}, "seebeck_coefficient_with_scattering_by_density_of_states_microvolt_per_K": {"300 K": [586, 389, 201, 64], "600 K": [724, 526, 329, 148], "900 K": [791, 593, 395, 204]}, "seebeck_coefficient_by_axis_microvolt_per_K": {"best conducting": {"300 K": [712, 514, 320, 147], "600 K": [806, 608, 410, 217], "900 K": [850, 651, 453, 256]}, "second": {"300 K": [713, 515, 322, 154], "600 K": [808, 610, 412, 218], "900 K": [848, 650, 452, 255]}, "third": {"300 K": [726, 528, 334, 160], "600 K": [819, 620, 423, 229], "900 K": [867, 668, 470, 274]}}, "conductivity_over_relaxation_time_1e18_per_ohm_m_s": {"300 K": [0.0083, 0.082, 0.8, 6.5], "600 K": [0.0049, 0.049, 0.48, 4.4], "900 K": [0.0034, 0.034, 0.34, 3.2]}, "conductivity_over_relaxation_time_by_axis_1e18_per_ohm_m_s": {"best conducting": {"300 K": [0.011, 0.11, 1.0, 8.2], "600 K": [0.006, 0.06, 0.6, 5.4], "900 K": [0.0042, 0.042, 0.42, 3.9]}, "second": {"300 K": [0.0097, 0.096, 0.93, 7.5], "600 K": [0.0056, 0.056, 0.56, 5.1], "900 K": [0.004, 0.039, 0.39, 3.7]}, "third": {"300 K": [0.0046, 0.046, 0.45, 3.8], "600 K": [0.0029, 0.029, 0.29, 2.7], "900 K": [0.0022, 0.022, 0.22, 2.1]}}, "fermi_level_below_the_valence_band_top_eV": {"300 K": [-0.14, -0.08, -0.02, 0.05], "600 K": [-0.37, -0.25, -0.13, 0.0], "900 K": [-0.61, -0.43, -0.25, -0.07]}, "conductivity_mass_in_electron_masses": {"300 K": [3.4, 3.4, 3.5, 4.4], "600 K": [5.8, 5.8, 5.9, 6.4], "900 K": [8.2, 8.2, 8.2, 8.7]}, "seebeck_mass_in_electron_masses": {"300 K": [5.6, 5.6, 5.7, 6.2], "600 K": [5.8, 5.8, 5.8, 5.7], "900 K": [5.4, 5.4, 5.4, 5.3]}, "highest_power_factor_over_relaxation_time_1e10_W_per_m_K2_s": {"300 K": 15, "600 K": 21, "900 K": 22}, "doping_at_that_power_factor_per_cm3": {"300 K": 9e+20, "600 K": 1e+21, "900 K": 1e+21}, "seebeck_coefficient_at_that_power_factor_microvolt_per_K": {"300 K": 160, "600 K": 220, "900 K": 260}, "gap_of_these_bands_eV": 4.58}, "ground_state": {"method": "r²SCAN", "program": "dft", "energy_above_hull_meV_per_atom": 13, "magnetic_order": "none"}, "notes_on_the_results": {"notes": ["The bands have a gap of 4.58 eV, against a gap of 4.60 eV without spin–orbit coupling. r²SCAN puts empty f bands too low and filled ones too high, so these results would be unreliable if the narrow f bands of La lay near a band edge, which this calculation doesn't tell.", "Within 0.3 eV of their top, the valence bands have maxima at Γ (one valley), at Γ (one valley, 0.04 eV lower), at the zone-boundary point k = (0, 0, 0.5) (one valley, 0.06 eV lower), at a point near k = (0.18, 0, 0) (2 valleys, 0.11 eV lower) and further off at other points. Here k is in the reciprocal axes of the conventional cell. Valleys with a barrier of under 15 meV between them count as one. Where two bands cross, the interpolation can make the crossing look like a valley.", "The sums count the calculated bands' states within 1.2 eV of the band edges, with BoltzTraP2's limit on the Fermi function's argument (fd._FD_XMAX) set to 60. For the second set, our script finds the mean squared velocity at each energy in bins of 0.005 meV, on up to eight randomly shifted k-meshes.", "BoltzTraP2 interpolated the bands from 596 k-points that symmetry leaves distinct, and misses further points near the edges by about 1 meV. The crystal's lattice planes lie up to 8.1 Å apart, so each k-point near a band edge was put on a line of 12 across the zone, at right angles to those planes. As a check, the sums were repeated with lines of half as many, and with a Fourier series that is smoother from one line to the next, each time with other random shifts. That changes the given tables of Seebeck coefficients and conductivities by 3% or less, with a coefficient's size taken as at least 86 μV/K and at most 500.", "The highest power factor is sought among the dopings of 10¹⁷ to 10²¹ per cm³ that give the coefficient the carriers' own sign, and leave the Fermi level within 0.5 eV of the gap. At 600 and 900 K it is still rising at one of those limits."]}, "run_times": {"this_property": ["r²SCAN+SOC single point with band energies, 3 runs (20 atoms, 36 k-points): from 25 s (bands at 14 k-points) to 88 s (bands at 52 k-points) on 16 vCPUs, summing to 3.1 min.", "r²SCAN+SOC single point with band energies, 3 runs (20 atoms, 36 k-points): from 1.8 min (bands at 153 k-points) to 2.4 min (bands at 152 k-points) on 16 vCPUs (Intel Xeon), summing to 6.3 min.", "BoltzTraP2, band interpolation and Boltzmann transport, 3 runs (20 atoms, 54 bands): from 2.1 min to 3.4 min (both of those: 596 irreducible k-points) on 4 vCPUs, summing to 8.3 min.", "BoltzTraP2, band interpolation and search for valleys (20 atoms, 54 bands, 145 irreducible k-points): 3 s on 4 vCPUs (Intel Xeon).", "Together these used 3.1 vCPU-hours."]}}